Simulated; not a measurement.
{"formula": "Ni7GeSb2P2", "space_group": "I4/mmm", "property": "Bader charges", "method": {"name": "r²SCAN, with Bader's analysis of the density", "program": "our DFT code", "known_error": "In our tests on over 100 crystals, our DFT code's and VASP's mean charges of an element differed by 0.01 e in the median, and by about 0.3 e at most, in perchlorates, where our DFT code's match a calculation with all the electrons."}, "notes": ["Sites are numbered by element in the order of the structure's list, and are given only where an element's atoms differ by 0.05 e or more.", "A Bader charge is not an oxidation state: in a salt it's usually smaller, and in an alloy it also counts how the atoms share the space.", "Our own script averages the atoms' charges, and gives any maximum of the density on a bond between two like atoms of a non-metal or metalloid to those atoms.", "Electrons between the atoms, as in an electride, count as an atom's unless the density has a maximum there.", "The values leave out spin–orbit coupling."], "values": {"mean_charges_e": {"Ni": -0.03, "Ge": 0.16, "Sb": 0.28, "P": -0.25}, "charges_of_unlike_sites_e": {"Ni1": -0.07, "Ni2": -0.17, "Ni3": 0.05}, "mean_basin_volumes_Å3": {"Ni": 11.8, "Ge": 12.9, "Sb": 21.7, "P": 17.4}}, "structure": {"cell": {"a": 3.573, "c": 27.168}, "sites": [["Ni", "2a", 0, 0, 0], ["Ni", "4e", 0, 0, 0.1925], ["Ni", "8g", 0, 0.5, 0.0654], ["Ge", "2b", 0, 0, 0.5], ["Sb", "4e", 0, 0, 0.2892], ["P", "4e", 0, 0, 0.1124]], "relaxed_in": "r²SCAN", "starting_structure": "a calculated one from the Alexandria database"}, "ground_state": {"method": "r²SCAN", "program": "our DFT code", "energy_above_hull_meV_per_atom": 87, "magnetic_order": "none"}, "run_times": {"this_property": ["Our DFT code, r²SCAN single point with Bader charges (12 atoms, 512 k-points): 89 s on 4 vCPUs (Intel Xeon)."]}}